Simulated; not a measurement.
{"material": "ZrO2 with Ba on 3.12% of the cation sites and compensating vacancies on 1.56% of the O sites, stress-free", "series": ["Fluorite oxides with 1 Ba on cation sites and 1 anion vacancy, in a cell of 32 formula units, stress-free: the host changes", "ZrO2 with 1 X on cation sites and 1 anion vacancy, in a cell of 32 formula units, stress-free: the element X changes", "ZrO2 with n Ba on cation sites and n anion vacancies, in a cell of 32 formula units, stress-free: the number n changes"], "method": "Plane-wave PAW DFT in our DFT code, with static nuclei, in a neutral periodic cell of 32 formula units, Zr31BaO63. Structures were searched with the learned potential PET-MAD, which also proposed the steps, and relaxed on r²SCAN+rVV10's forces at the k-point (¼, ¼, ¼). Values in r²SCAN, PBEsol and LDA are each relaxed again in that functional, on its own lattice, and HSE06's are single points on the r²SCAN+rVV10 structures. Energies, gaps and charges are taken on four k-points that include Γ, after a search for lower electronic states, which also tries spin in the main method, and in the others if the gap is narrow. A gap is between the last filled and the first empty level there, a defect's included. The smooth cutoff is centred at 570 eV, or 510 eV in HSE06. The cell's edges are free and its angles held, but for the monoclinic phase's own. The polar phase's long axis is a, its polar and spacer layers alternate along b, and its polar axis is c. Space groups are those of the pure oxides. Each phase was tested for a plateau by relaxing its atoms further, towards 0.001 eV/Å, and then its cell if they moved, and any fall of over 0.5 meV per formula unit was kept. The cations are in one fixed quasi-random arrangement. Coordinations are Hoppe's effective ones, with their weighted bond lengths. PET-MAD tried each compensating vacancy or guest anion on each site in turn, separately in each stress-free phase. The search for the tetragonal phase leans against forms in which Hf and Zr lose their eighth bond, and of two searches for a sevenfold phase, one that keeps it whole is preferred to one that half collapses. Two cells' levels are lined up by the mean electrostatic potential at their O atoms. There is no vibrational, surface or interface energy.", "known_errors": ["The checks against measurements give mean differences, for r²SCAN+rVV10 unless another method is named. Our marks were set beforehand. A value's is in brackets, and changes between compositions or stresses have to be within 50% of their size, with 80% going the right way.", "The polar phase's lattice constants, against measured ones of HfO2 with Ce, Y or Zr and of ZrO2: 0.6% off on 16 values (mark 1%). This met our marks.", "The HSE06 gap, against a film of Hf0.5Zr0.5O2: 6% too high on 1 value (mark 10%). This met our marks.", "The tetragonal phase's energy over the monoclinic's at 0 K, against the heats of that change in hot HfO2 and ZrO2: 28% too high on 2 values (mark 30%); the change is 98% off. This missed our marks.", "Whether the dopants with which one lab found a high remanent polarisation (Y, La, Sr, Ba, Nd, Sm and Er) favour polar over monoclinic HfO2, at 6.25%, more than those with a low one (Al, Ga, In, Mg, Co and Ni): 42 of 42 pairs go the right way. This met our marks. The order within either group wasn't tested.", "Which way HfO2's phases move with more Y, Sr, Ba, Mg or Ce, against experiment: 5 of 6 go the right way. This met our marks. The wrong one is Mg's.", "Other dopants weren't checked, nor the effects of vacancies or strain.", "VASP's r²SCAN+rVV10 differs by 6% on 23 energies (of 36 meV per formula unit on average).", "In undoped crystals, on 33 energies (of 47 meV per formula unit on average), the differences from the RPA are 6% for r²SCAN+rVV10, 33% for r²SCAN, 13% for PBEsol, 35% for LDA and 50% for HSE06.", "A doped cell's stress-free phases are searched twice, the second time harder. So a lower form may remain.", "Another quasi-random arrangement of the dopants changed 84 energies between phases by 24% on average, and 28 meV per formula unit at most."], "energy_over_the_polar_phase_meV_per_formula_unit": {"monoclinic (P2₁/c)": {"r²SCAN+rVV10": -20.3, "r²SCAN": -34.9, "PBEsol": -37.0, "LDA": -24.3, "HSE06": -45.7, "methods_agree_on_the_sign": "yes"}, "antipolar orthorhombic (Pbca)": {"r²SCAN+rVV10": -14.2, "r²SCAN": -11.2, "PBEsol": -11.5, "LDA": -13.0, "HSE06": -9.1, "methods_agree_on_the_sign": "yes"}, "tetragonal (P4₂/nmc)": {"r²SCAN+rVV10": 27.5, "r²SCAN": 29.5, "PBEsol": 25.3, "LDA": 12.4, "HSE06": 29.1, "methods_agree_on_the_sign": "yes"}}, "lowest_of_these": {"r²SCAN+rVV10": "monoclinic", "r²SCAN": "monoclinic", "PBEsol": "monoclinic", "LDA": "monoclinic", "HSE06": "monoclinic"}, "changes": {"from": "ZrO2, stress-free", "the monoclinic (P2₁/c) phase's energy over the polar phase's, in meV per formula unit": {"r²SCAN+rVV10": 13.9, "r²SCAN": 15.5, "PBEsol": 15.7, "LDA": 15.2, "HSE06": 17.0, "methods_agree_on_the_sign": "yes"}, "the antipolar orthorhombic (Pbca) phase's energy over the polar phase's, in meV per formula unit": {"r²SCAN+rVV10": -0.4, "r²SCAN": -1.2, "PBEsol": -0.3, "LDA": 0.2, "HSE06": -1.7, "methods_agree_on_the_sign": "too close to tell"}, "the tetragonal (P4₂/nmc) phase's energy over the polar phase's, in meV per formula unit": {"r²SCAN+rVV10": 0.7, "r²SCAN": -0.9, "PBEsol": -0.7, "LDA": 2.3, "HSE06": -2.6, "methods_agree_on_the_sign": "no"}, "the polar phase's gap, in eV": {"r²SCAN+rVV10": -0.19, "r²SCAN": -0.18, "PBEsol": -0.18, "LDA": -0.21, "HSE06": -0.23, "methods_agree_on_the_sign": "yes"}, "the polar phase's last filled and first empty levels, in eV": {"HSE06": [0.02, -0.21]}}, "phases": {"polar orthorhombic (Pca2₁)": {"search": "PET-MAD relaxed 91 starts, of which 89 kept this phase, and r²SCAN+rVV10 refined 2.", "r²SCAN+rVV10": {"a_b_c_A": [5.291, 5.062, 5.11], "volume_per_cation_site_A3": 34.22, "by_element": {"Ba": {"coordination": 7.0, "bond_A": 2.599, "bader_charge_e": 1.53}, "Zr": {"coordination": 6.6, "bond_A": 2.143, "bader_charge_e": 2.68}, "O": {"coordination": 3.3, "bond_A": 2.143, "bader_charge_e": -1.34}}, "mean_anion_shifts_from_fluorite_A": {"tetragonal_along_a": 0.356, "polar_along_c": 0.29, "antipolar_along_c": 0.285}, "rms_shift_from_the_pure_phase_A": 0.13}, "r²SCAN": {"a_b_c_A": [5.308, 5.074, 5.126]}, "PBEsol": {"a_b_c_A": [5.276, 5.052, 5.098]}, "LDA": {"a_b_c_A": [5.232, 5.017, 5.057]}, "gap_eV": {"r²SCAN+rVV10": 4.21, "r²SCAN": 4.22, "PBEsol": 3.69, "LDA": 3.69, "HSE06": 5.29}, "lowest_sites_found": [{"what": "anion vacancy", "bonded_sites": ["Ba", "Zr", "Zr"], "nearest_dopant_A": 2.0}]}, "monoclinic (P2₁/c)": {"search": "PET-MAD relaxed 91 starts, of which 91 kept this phase, and r²SCAN+rVV10 refined 4.", "r²SCAN+rVV10": {"a_b_c_A": [5.293, 5.125, 5.26], "angles_deg": [90.0, 90.0, 98.8], "volume_per_cation_site_A3": 35.25, "by_element": {"Ba": {"coordination": 5.8, "bond_A": 2.553, "bader_charge_e": 1.54}, "Zr": {"coordination": 6.6, "bond_A": 2.14, "bader_charge_e": 2.68}, "O": {"coordination": 3.4, "bond_A": 2.142, "bader_charge_e": -1.34}}}, "r²SCAN": {"a_b_c_A": [5.333, 5.153, 5.256], "angles_deg": [90.0, 90.0, 99.1]}, "PBEsol": {"a_b_c_A": [5.3, 5.128, 5.238], "angles_deg": [90.0, 90.0, 99.3]}, "LDA": {"a_b_c_A": [5.244, 5.083, 5.208], "angles_deg": [90.0, 90.0, 99.2]}, "gap_eV": {"r²SCAN+rVV10": 4.17, "r²SCAN": 4.16, "PBEsol": 3.61, "LDA": 3.62, "HSE06": 5.25}, "last_filled_and_first_empty_levels'_shifts_from_the_polar_phase_eV": {"HSE06": [0.01, -0.03]}, "lowest_sites_found": [{"what": "anion vacancy", "bonded_sites": ["Ba", "Zr", "Zr"], "nearest_dopant_A": 2.1}]}, "antipolar orthorhombic (Pbca)": {"search": "PET-MAD relaxed 91 starts, of which 91 kept this phase, and r²SCAN+rVV10 refined 4.", "r²SCAN+rVV10": {"a_b_c_A": [5.283, 5.034, 5.116], "volume_per_cation_site_A3": 34.02, "by_element": {"Ba": {"coordination": 7.1, "bond_A": 2.616, "bader_charge_e": 1.54}, "Zr": {"coordination": 6.7, "bond_A": 2.145, "bader_charge_e": 2.68}, "O": {"coordination": 3.3, "bond_A": 2.144, "bader_charge_e": -1.34}}}, "r²SCAN": {"a_b_c_A": [5.294, 5.05, 5.132]}, "PBEsol": {"a_b_c_A": [5.269, 5.025, 5.104]}, "LDA": {"a_b_c_A": [5.23, 4.988, 5.061]}, "gap_eV": {"r²SCAN+rVV10": 4.25, "r²SCAN": 4.25, "PBEsol": 3.72, "LDA": 3.73, "HSE06": 5.35}, "last_filled_and_first_empty_levels'_shifts_from_the_polar_phase_eV": {"HSE06": [-0.1, -0.03]}, "lowest_sites_found": [{"what": "anion vacancy", "bonded_sites": ["Ba", "Zr", "Zr"], "nearest_dopant_A": 2.0}]}, "tetragonal (P4₂/nmc)": {"search": "PET-MAD relaxed 123 starts, of which 104 kept this phase, and r²SCAN+rVV10 refined 13.", "r²SCAN+rVV10": {"a_b_c_A": [5.217, 5.107, 5.108], "volume_per_cation_site_A3": 34.02, "by_element": {"Ba": {"coordination": 7.4, "bond_A": 2.577, "bader_charge_e": 1.53}, "Zr": {"coordination": 6.5, "bond_A": 2.149, "bader_charge_e": 2.69}, "O": {"coordination": 3.3, "bond_A": 2.151, "bader_charge_e": -1.35}}, "rms_shift_from_the_pure_phase_A": 0.19, "share_of_Hf_and_Zr_with_eight_bonds_of_those_that_vacancies_allow": 0.92}, "r²SCAN": {"a_b_c_A": [5.244, 5.119, 5.12]}, "PBEsol": {"a_b_c_A": [5.195, 5.095, 5.095]}, "LDA": {"a_b_c_A": [5.128, 5.056, 5.056]}, "gap_eV": {"r²SCAN+rVV10": 4.41, "r²SCAN": 4.44, "PBEsol": 3.86, "LDA": 3.8, "HSE06": 5.53}, "last_filled_and_first_empty_levels'_shifts_from_the_polar_phase_eV": {"HSE06": [-0.03, 0.21]}, "lowest_sites_found": [{"what": "anion vacancy", "bonded_sites": ["Ba", "Zr", "Zr", "Zr"], "nearest_dopant_A": 2.1}]}, "non-polar orthorhombic (Pbcn)": {"search": "PET-MAD relaxed 171 starts, of which 64 kept this phase, and r²SCAN+rVV10 refined 5.", "not_found": "In r²SCAN+rVV10 it relaxed to a structure nearer to the tetragonal phase. It ended 0.19 Å rms from the pure tetragonal phase, with 1 atom over 0.7 Å from its sites, and 9% of the way to the polar phase. That end lies at +27.5 meV per formula unit from the polar phase."}}, "r²SCAN+rVV10_structure_of_the_polar_phase": {"cell_A": [[10.583, 0.0, 0.0], [0.0, 10.125, 0.0], [0.0, 0.0, 10.22]], "fractional_positions": {"Ba": "0.9921 0.9686 0.9894", "Zr": "0.0191 0.0105 0.4986; 0.9874 0.2401 0.2449; 0.9869 0.2440 0.7508; 0.0163 0.5170 0.0022; 0.0182 0.5037 0.4975; 0.9850 0.7394 0.2605; 0.9907 0.7337 0.7298; 0.2337 0.0119 0.2519; 0.2376 0.0121 0.7498; 0.2602 0.2394 0.9983; 0.2664 0.2417 0.4993; 0.2353 0.5110 0.2489; 0.2367 0.5083 0.7522; 0.2728 0.7441 0.0008; 0.2715 0.7449 0.5022; 0.5158 0.0128 0.0006; 0.5182 0.0123 0.4992; 0.4829 0.2434 0.2490; 0.4853 0.2429 0.7498; 0.5109 0.5056 0.0012; 0.5168 0.5087 0.5023; 0.4839 0.7436 0.2530; 0.4877 0.7436 0.7504; 0.7361 0.0151 0.2472; 0.7362 0.0142 0.7453; 0.7641 0.2468 0.0011; 0.7697 0.2426 0.4987; 0.7350 0.5066 0.2546; 0.7371 0.5094 0.7537; 0.7464 0.7374 0.0130; 0.7640 0.7447 0.5036", "O": "0.1364 0.1475 0.1295; 0.1185 0.1479 0.3762; 0.1346 0.1446 0.6219; 0.1254 0.1591 0.8676; 0.0671 0.4154 0.1788; 0.1855 0.4098 0.4285; 0.0695 0.4129 0.6782; 0.1851 0.4190 0.9337; 0.1336 0.6536 0.1257; 0.1184 0.6430 0.3775; 0.1377 0.6442 0.6231; 0.1120 0.6547 0.8744; 0.0705 0.9091 0.2229; 0.1921 0.9170 0.4485; 0.0647 0.9137 0.6949; 0.2088 0.9076 0.9246; 0.3846 0.1073 0.1234; 0.3686 0.1079 0.3753; 0.3869 0.1089 0.6247; 0.3693 0.1075 0.8744; 0.3179 0.3436 0.1808; 0.4355 0.3419 0.4313; 0.3183 0.3434 0.6798; 0.4320 0.3415 0.9285; 0.3848 0.6067 0.1276; 0.3673 0.6080 0.3763; 0.3873 0.6075 0.6266; 0.3664 0.6089 0.8754; 0.3217 0.8439 0.1816; 0.4378 0.8432 0.4301; 0.3225 0.8416 0.6813; 0.4509 0.8380 0.9336; 0.6302 0.1473 0.1237; 0.6186 0.1453 0.3730; 0.6352 0.1485 0.6230; 0.6129 0.1427 0.8744; 0.5679 0.4085 0.1794; 0.6838 0.4096 0.4305; 0.5702 0.4131 0.6838; 0.6836 0.4158 0.9314; 0.6287 0.6409 0.1330; 0.6156 0.6459 0.3806; 0.6380 0.6454 0.6310; 0.6134 0.6426 0.8801; 0.5758 0.9057 0.1746; 0.6874 0.9119 0.4290; 0.5709 0.9114 0.6785; 0.7095 0.9143 0.9305; 0.8722 0.1192 0.1298; 0.8708 0.1044 0.3754; 0.8867 0.1082 0.6228; 0.8541 0.1310 0.8636; 0.8203 0.3490 0.1780; 0.9346 0.3413 0.4250; 0.8183 0.3467 0.6730; 0.9291 0.3605 0.9215; 0.8796 0.6102 0.1254; 0.8646 0.6079 0.3776; 0.8847 0.6014 0.6240; 0.8685 0.6469 0.8782; 0.8265 0.8476 0.1729; 0.9382 0.8333 0.4470; 0.8219 0.8434 0.6847"}}, "run_times": ["one phase's search with PET-MAD, and its r²SCAN+rVV10 relaxations in our DFT code, 5 runs (95 atoms): 400 to 1,063 s each on 4 vCPUs (AMD EPYC).", "one phase's search with PET-MAD, and its r²SCAN+rVV10 relaxations in our DFT code, 5 runs (95 atoms): 561 to 2,059 s each on 8 vCPUs (AMD EPYC).", "tighter r²SCAN+rVV10 relaxations of the phases in our DFT code, 4 runs (95 atoms): 89 to 121 s each on 8 vCPUs (Intel Xeon).", "r²SCAN+rVV10 single points in our DFT code, with a search for lower electronic states and Bader charges (95 atoms): 1,179 s on 8 vCPUs (AMD EPYC).", "the phases, bands and saddle relaxed again in r²SCAN, in our DFT code, with steps from PET-MAD (95 atoms): 1,356 s on 4 vCPUs (AMD EPYC).", "tighter r²SCAN relaxations of the phases in our DFT code (95 atoms): 363 s on 8 vCPUs (Intel Xeon).", "r²SCAN single points in our DFT code, with a search for lower electronic states (95 atoms): 395 s on 8 vCPUs (AMD EPYC).", "the phases, bands and saddle relaxed again in PBEsol, in our DFT code, with steps from PET-MAD (95 atoms): 818 s on 4 vCPUs (AMD EPYC).", "tighter PBEsol relaxations of the phases in our DFT code (95 atoms): 261 s on 8 vCPUs (Intel Xeon).", "PBEsol single points in our DFT code, with a search for lower electronic states (95 atoms): 85 s on 8 vCPUs (AMD EPYC).", "the phases, bands and saddle relaxed again in LDA, in our DFT code, with steps from PET-MAD (95 atoms): 1,069 s on 4 vCPUs (AMD EPYC).", "tighter LDA relaxations of the phases in our DFT code (95 atoms): 207 s on 8 vCPUs (Intel Xeon).", "LDA single points in our DFT code, with a search for lower electronic states (95 atoms): 76 s on 8 vCPUs (AMD EPYC).", "HSE06 single points in our DFT code, with a search for lower electronic states (95 atoms): 60 s on one H200."]}